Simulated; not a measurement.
{"formula": "Sc5Pt2Sb", "space_group": "I4/mcm", "property": "electric field gradients and quadrupole couplings", "method": {"name": "r²SCAN", "program": "dft", "known_error": "These runs use's own PAW data, which differ from the ground state's."}, "notes": ["The gradients are for atoms at rest. Vzz is the tensor's principal value of largest size. A coupling is the size of eQVzz/h, for the isotope's tabulated quadrupole moment Q (Stone, IAEA, INDC(NDS)-0833, 2021). A site's number counts its element's sites in the structure's order.", "Spin–orbit coupling is left out, which can move the gradients at and beside Pt and Sb. In our tests it moved some heavy elements' by next to nothing, and Bi's in Bi₂Se₃ by over half.", "We haven't compared a gradient at Pt with measurement, so the known error doesn't cover it."], "caution": "Some of these results are doubtful; see the notes after them.", "values": {"sites": {"Sc1": {"Vzz_1e21_V_per_m2": 4.93, "asymmetry": 0.0, "isotope": "45Sc", "quadrupole_coupling_size_MHz": 26.2, "highest_NQR_line_MHz": 5.62}, "Sc2": {"Vzz_1e21_V_per_m2": 1.53, "asymmetry": 0.72, "isotope": "45Sc", "quadrupole_coupling_size_MHz": 8.12, "highest_NQR_line_MHz": 1.64}, "Pt": {"Vzz_1e21_V_per_m2": 18.0, "asymmetry": 0.05, "Vzz_axis": "at right angles to c"}, "Sb": {"Vzz_1e21_V_per_m2": 1.74, "asymmetry": 0.0, "isotope": "121Sb", "quadrupole_coupling_size_MHz": 22.8, "highest_NQR_line_MHz": 6.85}}}, "structure": {"cell": {"a": 7.233, "c": 12.905}, "sites": [["Sc", "4c", 0, 0, 0], ["Sc", "16l", 0.155, 0.655, 0.1413], ["Pt", "8h", 0.3596, 0.8596, 0], ["Sb", "4a", 0, 0, 0.25]], "relaxed_in": "r²SCAN", "starting_structure": "a calculated one, made by putting other elements into a structure from the Materials Project or the Crystallography Open Database and relaxing it with the learned potential PET-OMat"}, "ground_state": {"method": "r²SCAN", "program": "dft", "energy_above_hull_meV_per_atom": 24, "magnetic_order": "none"}, "notes_on_the_results": {"notes": ["Among the atoms of Pt, Vzz lies along 2 different directions.", "By Löwdin's projections in the DFT code, Pt's d orbitals hold 9.00 electrons, and dxy + dx²−y² − (dxz + dyz)/2 − dz² is 0.00, with z along the axis of Vzz. These counts move charge from anions to cations, so they compare only between sites with like neighbours, and to about 0.03 electron. A positive imbalance makes Vzz more positive, but uneven p orbitals, which aren't counted, often outweigh it.", "The gradient at Pt is what is left of large parts that cancel.", "At Sc1, Sc2 and Sb, a coarser mesh of k-points may change the gradient by up to a quarter, or by 0.04 × 10²¹ V/m² where it is small."]}, "run_times": {"this_property": ["r²SCAN single point with electric field gradients (16 atoms, 600 k-points): 88 s on 4 vCPUs (Intel Xeon).", "r²SCAN single point with electric field gradients on a coarser k-mesh as a check (16 atoms, 245 k-points): 66 s on 4 vCPUs (Intel Xeon).", "r²SCAN single point (16 atoms, 245 k-points): 55 s on 4 vCPUs (Intel Xeon).", "Together these used 14 vCPU-minutes."]}}